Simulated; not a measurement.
{"formula": "Cd4Te3Se", "space_group": "R3m", "property": "point defect", "of": {"defect": "Se vacancy"}, "method": {"name": "DD-RSH-CAM supercell at one k-point, with the atoms held where r²SCAN+rVV10 left them after a search in PBEsol, and corrected for its size", "program": "VASP 6.6.1, with our DFT code for the band gap and the permittivities, and pydefect 0.10.1 for the correction", "known_error": "Seven anion vacancies' levels were 0.2 eV from measured ones on average."}, "notes": ["Charges from +2 to 0 were calculated, in a supercell of 56 atoms whose images lie 12.0 Å apart. There, at one mean-value k-point, away from Γ, VASP relaxed seven defect structures with PBEsol, and then, with r²SCAN+rVV10, the best at each charge that the defect held. A relaxation stops, often at its first step in the second functional, once it is predicted to gain under 4 meV more in the first or 8 meV in the second, and that gain is counted. One that runs out of steps may have up to 50 meV left. The size correction (after Kumagai and Oba) uses a static permittivity of 10.5 to 10.6 by axis.", "The remaining notes are on the crystal's structure and ground state.", "Without spin–orbit coupling, a narrow gap in r²SCAN+rVV10 of a compound of Sb, Te, Hg or Tl can be too wide as well as too narrow.", "With spin–orbit coupling a gap in r²SCAN+rVV10 is usually too narrow, so it needn't be nearer the real one than the gap without."], "caution": "Some of these results are doubtful; see the notes after them.", "structure": {"cell": {"a": 4.536, "c": 44.43}, "sites": [["Cd", "3a", 0, 0, 0], ["Cd", "3a", 0, 0, 0.2473], ["Cd", "3a", 0, 0, 0.4948], ["Cd", "3a", 0, 0, 0.7424], ["Te", "3a", 0, 0, 0.184], ["Te", "3a", 0, 0, 0.4315], ["Te", "3a", 0, 0, 0.9364], ["Se", "3a", 0, 0, 0.6829]], "relaxed_in": "r²SCAN+rVV10", "starting_structure": "a calculated one from the Alexandria database"}, "values": {"host_band_gap_eV": 1.58, "stable_charges": [2, 0], "further_charges_may_be_stable": true, "transition_levels": [{"charges": "+2/0", "above_valence_band_eV": 1.03, "below_conduction_band_eV": 0.54}]}, "ground_state": {"method": "r²SCAN+rVV10", "program": "our DFT code", "energy_above_hull_meV_per_atom": 14, "magnetic_order": "none"}, "notes_on_the_results": {"notes": ["VASP then ran DD-RSH-CAM on three of the defect's structures and on the perfect cell, with the atoms held. Those are the states that were stable in r²SCAN or might become so, and the hybrid hasn't tested any other charge. The valence-band top is the perfect cell's highest level, moved by r²SCAN's step from its k-point to the true top, and the gap of 1.6 eV is DD-RSH-CAM's by our DFT code. These values leave out spin–orbit coupling, which narrows the ground state's gap by 0.26 eV. DD-RSH-CAM's share of exact exchange falls from 100% at short range to 14% at long range, which is the inverse of the crystal's electronic permittivity, and is half way between at 0.4 Å.", "As the Fermi level rises through the gap, the defect's charge goes from +2 to 0. (+2/0) lies 1.03 eV above the valence-band top and 0.54 eV below the conduction-band bottom. It takes more than one electron at once (negative U), and there the charge +1 lies 0.42 eV higher. No negative state was found to be stable in the gap.", "Counting from the valence-band top, the study from r²SCAN+rVV10's energies, in HSE06's gap of 1.2 eV, has (+2/0) at 0.65 eV. That puts (+2/0) 0.55 eV below HSE06's conduction-band bottom.", "At a charge of +2, its 4 nearest Cd (at first 2.64 to 2.72 Å away) move about 0.8 Å outwards. At a charge of 0, its 4 nearest Cd (at first 2.64 to 2.72 Å away) move by up to 0.7 Å outwards and 0.7 Å inwards.", "No run was made at a negative charge, since the search stops where PBEsol shows no level of the defect's own for more electrons, so such a state isn't ruled out.", "The remaining notes are on the crystal's structure and ground state.", "Another structure of this formula, one from the Materials Project in space group Pmm2, lies 6 meV per atom below the crystal."]}, "run_times": {"this_property": ["Our DFT code, r²SCAN DFPT permittivity and Born charges with their ground state (8 atoms, 128 k-points, 432-point k-mesh for the density and further k-points of its own for the field's response): 1.9 min on 16 vCPUs (AMD EPYC).", "Our DFT code, RPA@r²SCAN dielectric matrix at one q-point with its ground state (8 atoms, 4 k-points, 1,101 empty bands, 150 eV screening cutoff): 22 s on 16 vCPUs (AMD EPYC).", "Our DFT code, DD-RSH-CAM single point (8 atoms, 100 k-points): 1.8 min on 16 vCPUs (AMD EPYC).", "Our DFT code, r²SCAN single point, 2 runs (8 atoms): 11 s (49 k-points) and 16 s (128 k-points) on 4 vCPUs (AMD EPYC).", "Our DFT code, r²SCAN single point with band energies, 3 runs (8 atoms, 100 k-points): from 12 s (bands at 3 k-points) to 24 s (bands at 59 k-points) on 4 vCPUs, summing to 59 s.", "Our DFT code, HSE06 single point (8 atoms, 100 k-points): 95 s on 16 vCPUs (AMD EPYC).", "Our DFT code, r²SCAN DFPT Γ-point phonons, permittivity and Born charges with their ground state (8 atoms, 100 k-points, 675-point k-mesh for the density and further k-points of its own for the field's response): 1.9 min on 16 vCPUs (AMD EPYC).", "pydefect, finite-size charge corrections, 8 runs: 2 to 3 s each on 4 vCPUs (AMD EPYC), summing to 21 s.", "Its runs, timed or not, include those on the perfect crystal, and the semilocal search for the defect's structures."]}}